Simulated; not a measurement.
{"formula": "Mg3N2", "space_group": "Ia-3", "property": "doping limits", "method": {"name": "r²SCAN supercells of the charged native defects, at one k-point, corrected for their size, and set against HSE06's band edges", "program": "VASP 6.6.1, with our DFT code for the band edges and the permittivity, and pydefect 0.10.1 for the correction", "known_error": "Where two crystals' limits differed by 0.75 eV or more, the one with the lower value had reached the higher measured carrier density in 26 of 26 p-type pairs, mostly against three oxides, and 36 of 47 n-type ones, and in wide gaps the limits can be too hopeful by 0.7 eV or more."}, "notes": ["The limits are from vacancies of Mg and N; interstitial Mg and N; the antisites N on Mg and Mg on N. Net charges are in brackets, with any spin. With its electrons paired, each is taken at its usual charges, or, if it has none, at growing charges of both signs, up to one that is too great for it, and beyond 4 only as far as its ions' full charges lead. Unpaired electrons are tried where one of those states has a level for them. A listed state needn't be the defect's stable one anywhere in the gap, and at a high charge may include carriers that the host traps beside it. The supercell has 80 atoms, and its images lie 9.9 Å apart. There, at one mean-value k-point, away from Γ, VASP relaxed 83 defect structures with PBEsol, and then, with r²SCAN, each defect's best at each charge that it held. A relaxation stops, often at its first step in the second functional, once it is predicted to gain under 4 meV more in the first or 8 meV in the second, and that gain is counted. One that runs out of steps may have up to 50 meV left. The size correction (after Kumagai and Oba) uses a static permittivity of 9.7.", "A limit is the Fermi level at which the first of these native defects costs nothing, and says nothing of whether a dopant dissolves or is shallow.", "The remaining notes are on the crystal's structure and ground state.", "The gap in r²SCAN is typically 20 to 30% too narrow, by our tests."], "structure": {"cell": {"a": 9.932}, "sites": [["Mg", "48e", 0.0978, 0.139, 0.6323], ["N", "8a", 0, 0, 0], ["N", "24d", 0.2808, 0, 0.25]], "relaxed_in": "r²SCAN", "starting_structure": "a calculated one from the Materials Project"}, "values": {"host_band_gap_eV": 2.75, "p_type_limit_above_valence_band_eV": 0.75, "n_type_limit_below_conduction_band_eV": -1.39, "growth_for_these_limits": "the best for each doping"}, "ground_state": {"method": "r²SCAN", "program": "our DFT code", "energy_above_hull_meV_per_atom": 0, "magnetic_order": "none"}, "notes_on_the_results": {"notes": ["Aligned by the mean electrostatic potential, HSE06's valence-band top lies 0.60 eV below r²SCAN's, and its conduction-band bottom 0.06 eV below r²SCAN's, whose gap is 2.21 eV with the supercell's settings. The chemical potentials are bounded by the crystal's competing phases, calculated in our DFT code with r²SCAN at 0 K, and by N₂ at 1000 K and 1 bar, with free energies from CODATA and the NIST-JANAF tables. Any lower form of its own formula is ignored.", "p-type limit: 0.75 eV, counted from the valence-band top into the gap. With the Fermi level there, interstitial Mg (2+) costs nothing. This is in the growth that favours p-type doping most, with chemical potentials, counted from the elements at 0 K, of −0.85 eV for Mg and −1.03 eV for N, in equilibrium with N₂ gas at 1000 K and 1 bar.", "In that growth, with the Fermi level at the valence-band top, the formation energies, in the order in which the donors would pin it, are −1.50 eV for interstitial Mg (2+), −0.92 eV for the N vacancy (2+, spin 1/2), −1.21 eV for the N vacancy (3+), −0.89 eV for Mg on N (4+, spin 1/2), −0.63 eV for Mg on N (3+), −0.11 eV for Mg on N (5+), 0.17 eV for the N vacancy (+), 1.67 eV for interstitial N (3+), 1.78 eV for Mg on N (2+, spin 1/2), 3.38 eV for N on Mg (3+), 1.62 eV for interstitial N (+, spin 1), 4.77 eV for N on Mg (2+, spin 1/2), 4.54 eV for Mg on N (+) and 4.96 eV for N on Mg (+). Where a defect costs more at a greater charge, by these energies it never takes that charge with the Fermi level in the gap. Interstitial Mg (2+) has 4 N at 2.09 to 2.16 Å and 6 Mg at 2.50 to 2.54 Å.", "n-type limit: −1.39 eV, counted from the conduction-band bottom into the gap, and so inside the band. Only with the Fermi level there would the Mg vacancy (2−) cost nothing. This is in the growth that favours n-type doping most, with chemical potentials, counted from the elements at 0 K, of 0.00 eV for Mg and −2.31 eV for N, in equilibrium with elemental Mg.", "In that growth, with the Fermi level at the conduction-band bottom, the formation energies, in the order in which the acceptors would pin it, are 2.79 eV for the Mg vacancy (2−), 6.48 eV for interstitial N (3−), 5.65 eV for interstitial N (2−, spin 1/2), 2.86 eV for the N vacancy (−), 8.86 eV for N on Mg (3−), 10.13 eV for Mg on N (3−), 7.45 eV for N on Mg (2−, spin 1/2), 3.93 eV for the Mg vacancy (−, spin 1/2), 8.53 eV for Mg on N (2−, spin 1/2), 4.30 eV for interstitial N (−), 6.88 eV for Mg on N (−) and 7.18 eV for N on Mg (−, spin 1). Where a defect costs more at a greater charge, by these energies it never takes that charge with the Fermi level in the gap. Around the Mg vacancy (2−), its 4 nearest N (at first 2.08 to 2.17 Å away) move about 0.2 Å outwards.", "HSE06 often falls short in a gap this wide. DD-RSH-CAM, a hybrid whose exact exchange follows the crystal's screening in r²SCAN, puts the band edges 3.3 eV apart, by our DFT code and without spin–orbit coupling. With its edges in place of HSE06's, the same defects would give a p-type limit of 1.28 eV and an n-type limit of −1.33 eV. In our tests on four oxides and nitrides, published n-type limits lay within about 0.2 eV of DD-RSH-CAM's, and three p-type ones between the two hybrids'.", "Interstitial N (2+) and N on Mg (4+) are left out, since each doesn't hold that charge here, and takes electrons from the valence band or from distant atoms. The N vacancy (3−), the N vacancy (2−), N on Mg (5−) and N on Mg (4−) are left out, since each doesn't hold that charge here, and gives electrons to the conduction band or to distant atoms. Whether a defect holds a charge was tested only in PBEsol or r²SCAN, so a state that is left out might be held with the Fermi level between r²SCAN's band edge and HSE06's. A hole or an electron in a wide orbital that is made of a band's own states is taken to move with that band's edge from r²SCAN to HSE06. The formation energies above include that change, which is −0.23 eV for Mg on N (−). Far inside a band, a charge state that wasn't calculated can form first. So may one that the defect doesn't hold at the band's edge. Such a limit can therefore be too hopeful, by up to about 1 eV."]}, "run_times": {"this_property": ["Our DFT code, r²SCAN single point (40 atoms, 3×3×3 k-mesh): 6 s on 4 vCPUs (Intel Xeon).", "Our DFT code, HSE06 single point with band energies (40 atoms, 3×3×3 k-mesh, bands at 1 k-point): 51 s on 16 vCPUs (AMD EPYC).", "Our DFT code, r²SCAN single point with band energies (40 atoms, 32 k-points, bands at 4 k-points): 11 s on 4 vCPUs (Intel Xeon).", "Our DFT code, r²SCAN DFPT Γ-point phonons, permittivity and Born charges with their ground state (40 atoms, 32 k-points, 32-point k-mesh for the density and further k-points of its own for the field's response): 98 s on 16 vCPUs (AMD EPYC).", "pydefect, finite-size charge corrections, 111 runs: 2 to 4 s each on 4 vCPUs, summing to 4.4 min.", "Our DFT code, r²SCAN DFPT permittivity and Born charges with their ground state (40 atoms, 32 k-points, 32-point k-mesh for the density and further k-points of its own for the field's response): 37 s on 16 vCPUs (AMD EPYC).", "Our DFT code, RPA@r²SCAN dielectric matrix at one q-point with its ground state (40 atoms, 1 k-point, 2,043 empty bands, 150 eV screening cutoff): 60 s on 16 vCPUs (AMD EPYC).", "Our DFT code, DD-RSH-CAM single point (40 atoms, 3×3×3 k-mesh): 71 s on 16 vCPUs (AMD EPYC).", "Our DFT code, DD-RSH-CAM's screened stand-in single point with band energies (40 atoms, 3×3×3 k-mesh, bands at 1 k-point): 87 s on 16 vCPUs (AMD EPYC).", "Its runs, timed or not, include those on the perfect crystal, and any on an element, but not those behind its hull of competing phases."]}}